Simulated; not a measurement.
{"formula": "Ta4MoIr5", "space_group": "P4/mmm", "property": "Bader charges", "method": {"name": "r²SCAN, with Bader's analysis of the density", "program": "our DFT code", "known_error": "In our tests on over 100 crystals, our DFT code's and VASP's mean charges of an element differed by 0.01 e in the median, and by about 0.3 e at most, in perchlorates, where our DFT code's match a calculation with all the electrons."}, "notes": ["Sites are numbered by element in the order of the structure's list, and are given only where an element's atoms differ by 0.05 e or more.", "A Bader charge is not an oxidation state: in a salt it's usually smaller, and in an alloy it also counts how the atoms share the space.", "Our own script averages the atoms' charges, and gives any maximum of the density on a bond between two like atoms of a non-metal or metalloid to those atoms.", "Electrons between the atoms, as in an electride, count as an atom's unless the density has a maximum there.", "The values leave out spin–orbit coupling."], "values": {"mean_charges_e": {"Ta": 1.28, "Mo": 0.9, "Ir": -1.2}, "charges_of_unlike_sites_e": {"Ir1": -1.28, "Ir2": -1.08, "Ir3": -1.29}, "mean_basin_volumes_Å3": {"Ta": 12.8, "Mo": 12.8, "Ir": 18.4}}, "structure": {"cell": {"a": 2.842, "c": 19.322}, "sites": [["Ta", "2g", 0, 0, 0.1992], ["Ta", "2g", 0, 0, 0.3996], ["Mo", "1a", 0, 0, 0], ["Ir", "1d", 0.5, 0.5, 0.5], ["Ir", "2h", 0.5, 0.5, 0.0969], ["Ir", "2h", 0.5, 0.5, 0.2996]], "relaxed_in": "r²SCAN", "starting_structure": "a calculated one from the Alexandria database"}, "ground_state": {"method": "r²SCAN", "program": "our DFT code", "energy_above_hull_meV_per_atom": 52, "magnetic_order": "none"}, "run_times": {"this_property": ["Our DFT code, r²SCAN single point with Bader charges (10 atoms, 576 k-points): 32 s on 4 vCPUs (AMD EPYC)."]}}